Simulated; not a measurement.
{"series": "Core levels of the products of the adsorption of MeOH on the close-packed faces of bare metals", "what_changes": "the metal", "about": "These values are gathered from the members' own records, and the series may have further members that aren't given here. A pair of members is compared in the methods that have both. The methods disagree on it if two put it in opposite orders, each by more than any stated margin, and it's otherwise too close to tell if one is within that margin. Signs are counted likewise. A percentage is null where the mean size is within the margin. Agreement between methods doesn't show that they're right.", "quantities": [{"quantity": "O 1s binding energy from the Fermi level, in eV", "methods_and_checks": ["Plane-wave PAW DFT in VASP 6.6.1, as the difference of total energies with and without a core hole, corrected on a surface for the hole's periodic images. Each functional takes the same structure, which r²SCAN+rVV10 in our DFT code relaxed, mostly from a learned potential's proposal. Each element's binding energies are tied to one measured line, so the functionals' agreement on their size shows little, and it's their changes between members that test them. The runs have a frozen core, and on our test molecules r²SCAN's 2p shifts of Al, Si, P and S were on average 6 to 7% larger than all-electron PySCF's, by up to 0.6 eV, and some metals' were off by as large a share or more. A small shift whose initial- and final-state parts nearly cancel can be off by a larger one. A member with unlike atoms of an element gives the sort that its note names. Unless the quantity names an element, that atom can be of another element from one member to the next, as the one that binds comes first. Outside metals each face has its own zero, its vacuum level, so a change of binding energy between faces includes that of their potentials, and spectra wouldn't show it as it stands. Members can differ in their site and coverage, and their own records have the known errors."], "members": [{"member": "bare Ti(0001)", "note": "1s of O in CH3O, bonded to C, and to 3 Ti of the surface; its sort is unchecked against measurements", "r²SCAN": 532.43, "RPBE": 532.38, "PBEsol": 532.54}, {"member": "bare Mo(110)", "note": "1s of O in CH3O, bonded to C, and to 3 Mo of the surface", "r²SCAN": 532.2, "RPBE": 532.23, "PBEsol": 532.42}, {"member": "bare Ta(110)", "note": "1s of O in CH3O, bonded to C, and to 3 Ta of the surface", "r²SCAN": 532.45, "RPBE": 532.48, "PBEsol": 532.64}], "agreement": {"margin": 0.1, "all methods": {"on_each_member's_sign": {"agree": 3, "disagree": 0}, "on_each_pair's_order": {"agree": 2, "disagree": 0, "too_close_to_tell": 1}}, "RPBE against r²SCAN": {"on_each_member's_sign": {"agree": 3, "disagree": 0}, "on_each_pair's_order": {"agree": 2, "disagree": 0, "too_close_to_tell": 1}, "mean_difference": 0.00333, "mean_absolute_difference_as_percent_of_the_mean_size": 0.0, "mean_absolute_difference_in_changes_between_members_as_percent_of_their_mean_size": 32.0}, "PBEsol against r²SCAN": {"on_each_member's_sign": {"agree": 3, "disagree": 0}, "on_each_pair's_order": {"agree": 2, "disagree": 0, "too_close_to_tell": 1}, "mean_difference": 0.173, "mean_absolute_difference_as_percent_of_the_mean_size": 0.0, "mean_absolute_difference_in_changes_between_members_as_percent_of_their_mean_size": 44.0}}}, {"quantity": "shift from free MeOH's O bonded to H and C, in eV", "methods_and_checks": ["Plane-wave PAW DFT in VASP 6.6.1, as the difference of total energies with and without a core hole, corrected on a surface for the hole's periodic images. Each functional takes the same structure, which r²SCAN+rVV10 in our DFT code relaxed, mostly from a learned potential's proposal. Each element's binding energies are tied to one measured line, so the functionals' agreement on their size shows little, and it's their changes between members that test them. The runs have a frozen core, and on our test molecules r²SCAN's 2p shifts of Al, Si, P and S were on average 6 to 7% larger than all-electron PySCF's, by up to 0.6 eV, and some metals' were off by as large a share or more. A small shift whose initial- and final-state parts nearly cancel can be off by a larger one. A member with unlike atoms of an element gives the sort that its note names. Unless the quantity names an element, that atom can be of another element from one member to the next, as the one that binds comes first. Outside metals each face has its own zero, its vacuum level, so a change of binding energy between faces includes that of their potentials, and spectra wouldn't show it as it stands. Members can differ in their site and coverage, and their own records have the known errors."], "members": [{"member": "bare Ti(0001)", "note": "1s of O in CH3O, bonded to C, and to 3 Ti of the surface; counted from free MeOH's O bonded to H and C; its sort is unchecked against measurements", "r²SCAN": -2.12, "RPBE": -2.4, "PBEsol": -2.14}, {"member": "bare Mo(110)", "note": "1s of O in CH3O, bonded to C, and to 3 Mo of the surface; counted from free MeOH's O bonded to H and C", "r²SCAN": -2.27, "RPBE": -2.41, "PBEsol": -2.02}, {"member": "bare Ta(110)", "note": "1s of O in CH3O, bonded to C, and to 3 Ta of the surface; counted from free MeOH's O bonded to H and C", "r²SCAN": -1.76, "RPBE": -1.95, "PBEsol": -1.66}], "agreement": {"margin": 0.1, "all methods": {"on_each_member's_sign": {"agree": 3, "disagree": 0}, "on_each_pair's_order": {"agree": 2, "disagree": 1}}, "RPBE against r²SCAN": {"on_each_member's_sign": {"agree": 3, "disagree": 0}, "on_each_pair's_order": {"agree": 2, "disagree": 0, "too_close_to_tell": 1}, "mean_difference": -0.203, "mean_absolute_difference_as_percent_of_the_mean_size": 9.9, "mean_absolute_difference_in_changes_between_members_as_percent_of_their_mean_size": 27.5}, "PBEsol against r²SCAN": {"on_each_member's_sign": {"agree": 3, "disagree": 0}, "on_each_pair's_order": {"agree": 2, "disagree": 1}, "mean_difference": 0.11, "mean_absolute_difference_as_percent_of_the_mean_size": 6.0, "mean_absolute_difference_in_changes_between_members_as_percent_of_their_mean_size": 52.9}}}, {"quantity": "C 1s binding energy from the Fermi level, in eV", "methods_and_checks": ["Plane-wave PAW DFT in VASP 6.6.1, as the difference of total energies with and without a core hole, corrected on a surface for the hole's periodic images. Each functional takes the same structure, which r²SCAN+rVV10 in our DFT code relaxed, mostly from a learned potential's proposal. Each element's binding energies are tied to one measured line, so the functionals' agreement on their size shows little, and it's their changes between members that test them. The runs have a frozen core, and on our test molecules r²SCAN's 2p shifts of Al, Si, P and S were on average 6 to 7% larger than all-electron PySCF's, by up to 0.6 eV, and some metals' were off by as large a share or more. A small shift whose initial- and final-state parts nearly cancel can be off by a larger one. A member with unlike atoms of an element gives the sort that its note names. Unless the quantity names an element, that atom can be of another element from one member to the next, as the one that binds comes first. Outside metals each face has its own zero, its vacuum level, so a change of binding energy between faces includes that of their potentials, and spectra wouldn't show it as it stands. Members can differ in their site and coverage, and their own records have the known errors."], "members": [{"member": "bare Ti(0001)", "note": "1s of C in CH3O, bonded to 3 H and O; its sort is unchecked against measurements", "r²SCAN": 286.45, "RPBE": 286.38, "PBEsol": 286.34}, {"member": "bare Mo(110)", "note": "1s of C in CH3O, bonded to 3 H and O", "r²SCAN": 286.3, "RPBE": 286.24, "PBEsol": 286.19}, {"member": "bare Ta(110)", "note": "1s of C in CH3O, bonded to 3 H and O", "r²SCAN": 286.31, "RPBE": 286.26, "PBEsol": 286.22}], "agreement": {"margin": 0.1, "all methods": {"on_each_member's_sign": {"agree": 3, "disagree": 0}, "on_each_pair's_order": {"agree": 2, "disagree": 0, "too_close_to_tell": 1}}, "RPBE against r²SCAN": {"on_each_member's_sign": {"agree": 3, "disagree": 0}, "on_each_pair's_order": {"agree": 2, "disagree": 0, "too_close_to_tell": 1}, "mean_difference": -0.06, "mean_absolute_difference_as_percent_of_the_mean_size": 0.0, "mean_absolute_difference_in_changes_between_members_as_percent_of_their_mean_size": null}, "PBEsol against r²SCAN": {"on_each_member's_sign": {"agree": 3, "disagree": 0}, "on_each_pair's_order": {"agree": 2, "disagree": 0, "too_close_to_tell": 1}, "mean_difference": -0.103, "mean_absolute_difference_as_percent_of_the_mean_size": 0.0, "mean_absolute_difference_in_changes_between_members_as_percent_of_their_mean_size": null}}}, {"quantity": "shift from free MeOH's C bonded to 3 H and O, in eV", "methods_and_checks": ["Plane-wave PAW DFT in VASP 6.6.1, as the difference of total energies with and without a core hole, corrected on a surface for the hole's periodic images. Each functional takes the same structure, which r²SCAN+rVV10 in our DFT code relaxed, mostly from a learned potential's proposal. Each element's binding energies are tied to one measured line, so the functionals' agreement on their size shows little, and it's their changes between members that test them. The runs have a frozen core, and on our test molecules r²SCAN's 2p shifts of Al, Si, P and S were on average 6 to 7% larger than all-electron PySCF's, by up to 0.6 eV, and some metals' were off by as large a share or more. A small shift whose initial- and final-state parts nearly cancel can be off by a larger one. A member with unlike atoms of an element gives the sort that its note names. Unless the quantity names an element, that atom can be of another element from one member to the next, as the one that binds comes first. Outside metals each face has its own zero, its vacuum level, so a change of binding energy between faces includes that of their potentials, and spectra wouldn't show it as it stands. Members can differ in their site and coverage, and their own records have the known errors."], "members": [{"member": "bare Ti(0001)", "note": "1s of C in CH3O, bonded to 3 H and O; counted from free MeOH's C bonded to 3 H and O; its sort is unchecked against measurements", "r²SCAN": -1.49, "RPBE": -1.74, "PBEsol": -1.65}, {"member": "bare Mo(110)", "note": "1s of C in CH3O, bonded to 3 H and O; counted from free MeOH's C bonded to 3 H and O", "r²SCAN": -1.57, "RPBE": -1.75, "PBEsol": -1.55}, {"member": "bare Ta(110)", "note": "1s of C in CH3O, bonded to 3 H and O; counted from free MeOH's C bonded to 3 H and O", "r²SCAN": -1.3, "RPBE": -1.51, "PBEsol": -1.38}], "agreement": {"margin": 0.1, "all methods": {"on_each_member's_sign": {"agree": 3, "disagree": 0}, "on_each_pair's_order": {"agree": 2, "disagree": 0, "too_close_to_tell": 1}}, "RPBE against r²SCAN": {"on_each_member's_sign": {"agree": 3, "disagree": 0}, "on_each_pair's_order": {"agree": 2, "disagree": 0, "too_close_to_tell": 1}, "mean_difference": -0.213, "mean_absolute_difference_as_percent_of_the_mean_size": 14.7, "mean_absolute_difference_in_changes_between_members_as_percent_of_their_mean_size": 25.9}, "PBEsol against r²SCAN": {"on_each_member's_sign": {"agree": 3, "disagree": 0}, "on_each_pair's_order": {"agree": 2, "disagree": 0, "too_close_to_tell": 1}, "mean_difference": -0.0733, "mean_absolute_difference_as_percent_of_the_mean_size": 6.0, "mean_absolute_difference_in_changes_between_members_as_percent_of_their_mean_size": 66.7}}}, {"quantity": "shift from the substrate's own line, of a surface atom that the species has changed, in eV", "methods_and_checks": ["Plane-wave PAW DFT in VASP 6.6.1, as the difference of total energies with and without a core hole, corrected on a surface for the hole's periodic images. Each functional takes the same structure, which r²SCAN+rVV10 in our DFT code relaxed, mostly from a learned potential's proposal. Each element's binding energies are tied to one measured line, so the functionals' agreement on their size shows little, and it's their changes between members that test them. The runs have a frozen core, and on our test molecules r²SCAN's 2p shifts of Al, Si, P and S were on average 6 to 7% larger than all-electron PySCF's, by up to 0.6 eV, and some metals' were off by as large a share or more. A small shift whose initial- and final-state parts nearly cancel can be off by a larger one. A member with unlike atoms of an element gives the sort that its note names. Unless the quantity names an element, that atom can be of another element from one member to the next, as the one that binds comes first. Outside metals each face has its own zero, its vacuum level, so a change of binding energy between faces includes that of their potentials, and spectra wouldn't show it as it stands. Members can differ in their site and coverage, and their own records have the known errors."], "members": [{"member": "bare Ti(0001)", "note": "2p3/2 of surface Ti bonded to 9 Ti, and to O of the species; its sort is unchecked against measurements", "r²SCAN": 0.06, "RPBE": 0.06, "PBEsol": 0.07}, {"member": "bare Mo(110)", "note": "3d5/2 of surface Mo bonded to 10 Mo, and to O of the species", "r²SCAN": -0.08, "RPBE": -0.1, "PBEsol": -0.09}, {"member": "bare Ta(110)", "note": "4f7/2 of surface Ta bonded to 10 Ta, and to O of the species", "r²SCAN": 0.49, "RPBE": 0.45, "PBEsol": 0.46}], "agreement": {"margin": 0.1, "all methods": {"on_each_member's_sign": {"agree": 1, "disagree": 0, "too_close_to_tell": 2}, "on_each_pair's_order": {"agree": 3, "disagree": 0}}, "RPBE against r²SCAN": {"on_each_member's_sign": {"agree": 1, "disagree": 0, "too_close_to_tell": 2}, "on_each_pair's_order": {"agree": 3, "disagree": 0}, "mean_difference": -0.02, "mean_absolute_difference_as_percent_of_the_mean_size": 9.5, "mean_absolute_difference_in_changes_between_members_as_percent_of_their_mean_size": 7.0}, "PBEsol against r²SCAN": {"on_each_member's_sign": {"agree": 1, "disagree": 0, "too_close_to_tell": 2}, "on_each_pair's_order": {"agree": 3, "disagree": 0}, "mean_difference": -0.01, "mean_absolute_difference_as_percent_of_the_mean_size": 7.9, "mean_absolute_difference_in_changes_between_members_as_percent_of_their_mean_size": 7.0}}}]}